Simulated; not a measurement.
{"formula": "Cs2NaZrOF5", "space_group": "I4mm", "property": "orbital make-up of the electronic states", "method": {"name": "r²SCAN, with Löwdin's projections of the states", "program": "our DFT code", "known_error": "In our tests on 61 crystals, our DFT code and VASP agreed within 0.05 eV on a centre and 1 point on a share nine times in ten, but another choice of orbitals often changes a share by 10 to 60% of itself, and typically moves a centre by 0.1 eV, or by 0.3 for an early metal's d and 0.7 for a metal's p."}, "notes": ["Our DFT code projects the states on free atoms' orbitals, made orthogonal by Löwdin's method, and our own script averages over energy, so counts and shares are approximate.", "A shell's centre is the mean energy of the middle 80% of its filled states, over all its element's atoms, and its marks are the means around their 10% and 90% points. Its count includes its share of the bonds, so a formally empty shell has one too.", "What a shell has below the lowest energy that is counted, as in the 2s bands of N, O and F, is left out, so its count can be short.", "Energies are from the valence-band top, and states are counted down to −12 eV, or −17 for Cs 5p. A shell may have gaps between its marks, so its centre is a mean and needn't be a level. Weight in a distant band can pull a mark far out, and the centre too.", "The shares of the highest filled and the lowest empty state are means over any states that are degenerate with them. Those within 0.3 eV can differ, since a flatter band nearby can outweigh that state.", "The rest of the states lies in shells that aren't named, such as most elements' outer s, or in no orbital, as between the atoms. Most metals' empty p shells aren't projected on, so their neighbours' counts and shares take in part of that weight.", "The empty d shell of Cs isn't projected on, so the other atoms' shares take in part of that weight.", "These states are calculated without spin–orbit coupling, which would split Cs 5p.", "The remaining notes are on the crystal's structure and ground state.", "The gap of a halide in r²SCAN is typically 25 to 35% too narrow, by our tests."], "values": {"filled_shells": {"Cs 5p": {"electrons_per_atom": 5.9, "centre_eV": -5.95, "lower_mark_eV": -6.3, "upper_mark_eV": -4.4}, "Zr 4d": {"electrons_per_atom": 1.7, "centre_eV": -2.79, "lower_mark_eV": -5.1, "upper_mark_eV": -0.2}, "O 2p": {"electrons_per_atom": 4.9, "centre_eV": -0.27, "lower_mark_eV": -1.1, "upper_mark_eV": 0.0}, "F 2p": {"electrons_per_atom": 5.7, "centre_eV": -2.99, "lower_mark_eV": -4.2, "upper_mark_eV": -2.0}}, "shares_within_0.3_eV_of_the_valence_band_top_percent": {"O 2p": 78, "Zr 4d": 9, "F 2p": 7, "the rest": 5}, "shares_within_0.3_eV_of_the_conduction_band_bottom_percent": {"Zr 4d": 84, "F 2p": 12, "the rest": 4}, "shares_of_the_highest_filled_state_percent": {"O 2p": 79, "Zr 4d": 10, "F 2p": 6, "the rest": 5}, "shares_of_the_lowest_empty_state_percent": {"Zr 4d": 82, "F 2p": 12, "the rest": 6}}, "structure": {"cell": {"a": 6.322, "c": 8.952}, "sites": [["Cs", "4b", 0, 0.5, 0], ["Na", "2a", 0, 0, 0.2394], ["Zr", "2a", 0, 0, 0.7654], ["O", "2a", 0, 0, 0.9729], ["F", "2a", 0, 0, 0.5163], ["F", "8c", 0.2319, 0.2319, 0.7432]], "relaxed_in": "r²SCAN", "starting_structure": "a calculated one from the Alexandria database"}, "ground_state": {"method": "r²SCAN", "program": "our DFT code", "energy_above_hull_meV_per_atom": 11, "magnetic_order": "none"}, "notes_on_the_results": {"notes": ["The highest energy at which Cs 5p holds most of the states is −5.52 eV, and the next band begins 1.05 eV above that."]}, "run_times": {"this_property": ["Our DFT code, r²SCAN single point with density of states (10 atoms, 6×6×6 k-mesh, 13×13×13 k-mesh for the density of states): 26 s on 16 vCPUs (Intel Xeon)."]}}